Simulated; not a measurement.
{"formula": "CaPtAl6", "space_group": "P4/mmm", "property": "optical response and colour of a metal", "method": {"name": "r²SCAN", "program": "dft", "known_error": "In our tests on 21 metals, its reflectance near 633 nm missed the measured one by 4 percentage points in the median, but by 19 to 28 in copper, TiN and AuAl₂, and in an earlier test by 38 in VN."}, "notes": ["The spectrum is that of independent particles, without local fields or spin–orbit coupling. The free electrons' damping isn't calculated, but taken as 0.1 eV. The transitions between bands are smeared by 0.1 eV, and their lifetimes, which would smooth peaks and dips, are left out.", "A reflectance is a flat surface's at normal incidence, and the colour is that of its mirror reflection in daylight. They and ε are means over polarisations. The film is free-standing and has that mean ε, and the sunlight is AM1.5G. The sphere is far smaller than the wavelength, and a value for a range is a mean over photon energy. The dip is the lowest clear local minimum from 390 to 750 nm, and its place is only rough.", "The lowest plasmon is taken as the first energy at which ε₁ rises through zero with an ε₂ under 2, or under 5 if that zero is sharp. The strongest peak of energy loss can lie far higher. Over 8 eV ε₁ often grazes zero, so the plasmon can be many eV wide, and another zero could have counted. Its energy hasn't been tested against measurement."], "values": {"unscreened_plasma_energy_of_free_electrons_eV": 5.17, "least_unscreened_plasma_energy_over_polarisations_eV": 4.62, "polarisation_of_plasmon_and_onset": "across c", "lowest_plasmon_eV": 14.95, "interband_onset_eV": null, "reflectance_percent": {"450 nm": 55, "550 nm": 54, "633 nm": 48, "650 nm": 47}, "permittivity_at_633_nm": {"ε1": 4.1, "ε2": 17}, "dip_in_reflectance": {"wavelength_nm": 660, "reflectance_percent": 47}, "interband_ε2": {"0.5 eV": 50, "0.75 eV": 32, "1 eV": 27, "1.25 eV": 20, "1.5 eV": 18, "2 eV": 18, "3 eV": 17, "5 eV": 4.7}, "colour_CIELAB": {"L*": 78, "a*": -4, "b*": -2, "C*": 5}, "sunlight_absorbed_by_an_opaque_piece_percent": 40, "daylight_through_a_10_nm_film_percent": 21, "width_of_hyperbolic_range_eV": 0.0, "absorption_of_a_small_sphere_in_water_um2_per_um3": {"400 to 700 nm": 13, "700 to 1350 nm": 6.7}, "mean_interband_ε2_from_800_to_2500_nm": 28}, "structure": {"cell": {"a": 4.24, "c": 8.615}, "sites": [["Ca", "1a", 0, 0, 0], ["Pt", "1b", 0, 0, 0.5], ["Al", "2h", 0.5, 0.5, 0.148], ["Al", "4i", 0, 0.5, 0.3349]], "relaxed_in": "r²SCAN", "starting_structure": "a calculated one from the Open Quantum Materials Database"}, "ground_state": {"method": "r²SCAN", "program": "dft", "energy_above_hull_meV_per_atom": 25, "magnetic_order": "none"}, "notes_on_the_results": {"notes": ["The free electrons' plasma energy is 5.17 eV (5.4 across c and 4.6 along c). The plasmon is given for light polarised across c, where the crystal conducts best. That polarisation's ε₁ first rises through zero at 1.80 eV, but with an ε₂ of 15 that is too damped to count as a plasmon. The lowest zero that is sharp, or has little loss, is the plasmon at 14.95 eV.", "Up to 8 eV, the mean ε₂ of the transitions between bands has a local peak of 23 at 2.3 eV. For light polarised across c, the ε₂ of the transitions between bands is already over 1 at 0.3 eV, the lowest energy that is looked at, so no onset is given. A clear window, in which it stays under 1 just above the plasmon, is looked for only where the plasmon lies under 5 eV.", "Between 0.5 and 5 eV, a small sphere of it in water absorbs with its most prominent peak at 1.77 eV, where its cross-section for each volume is 12 μm² per μm³ and ε is −1.0 + 16i for the polarisation that absorbs most. By 5 eV that cross-section has risen further, to 100. The sphere's plasmon needs ε₁ near −3.5 and a small ε₂.", "From 2.26 eV to 2.38 eV, ε₁ is negative for one polarisation and positive for another. But to count as hyperbolic it has to be larger in size than ε₂ in both, and no such range is 0.05 eV wide. Within that stretch it comes nearest at 2.31 eV, where ε is 1.8 + 23i across c and −2.0 + 23i along c."]}, "run_times": {"this_property": ["r²SCAN single point with independent-particle optics (8 atoms, 384 k-points, 192-point k-mesh for the optics, 80 bands, k·p interpolation between the k-points): 40 s on 4 vCPUs (AMD EPYC)."]}}